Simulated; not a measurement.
{"formula": "La5IrSb2", "space_group": "Pnma", "property": "electric field gradients and quadrupole couplings", "method": {"name": "r²SCAN+rVV10", "program": "dft", "known_error": "These runs use's own PAW data, which differ from the ground state's."}, "notes": ["The gradients are for atoms at rest. Vzz is the tensor's principal value of largest size. A coupling is the size of eQVzz/h, for the isotope's tabulated quadrupole moment Q (Stone, IAEA, INDC(NDS)-0833, 2021). A site's number counts its element's sites in the structure's order.", "Spin–orbit coupling is left out, which can move the gradients at and beside Ir and Sb. In our tests it moved some heavy elements' by next to nothing, and Bi's in Bi₂Se₃ by over half."], "caution": "Some of these results are doubtful; see the notes after them.", "values": {"sites": {"La1": {"Vzz_1e21_V_per_m2": 12.2, "asymmetry": 0.63, "isotope": "139La", "quadrupole_coupling_size_MHz": 60.7, "highest_NQR_line_MHz": 12.5}, "La2": {"Vzz_1e21_V_per_m2": 3.83, "asymmetry": 0.79, "isotope": "139La", "quadrupole_coupling_size_MHz": 19.1, "highest_NQR_line_MHz": 3.81}, "La3": {"Vzz_1e21_V_per_m2": 5.16, "asymmetry": 0.1, "isotope": "139La", "quadrupole_coupling_size_MHz": 25.7, "highest_NQR_line_MHz": 5.5}, "La4": {"Vzz_1e21_V_per_m2": -5.56, "asymmetry": 0.22, "isotope": "139La", "quadrupole_coupling_size_MHz": 27.7, "highest_NQR_line_MHz": 5.9}, "Ir": {"Vzz_1e21_V_per_m2": -9.99, "asymmetry": 0.94, "Vzz_axis": "at 73° to its shortest bond (to La)", "isotope": "191Ir", "quadrupole_coupling_size_MHz": 197, "highest_NQR_line_MHz": 112}, "Sb": {"Vzz_1e21_V_per_m2": -5.47, "asymmetry": 0.12, "isotope": "121Sb", "quadrupole_coupling_size_MHz": 71.8, "highest_NQR_line_MHz": 21.5}}}, "structure": {"cell": {"a": 12.885, "b": 9.231, "c": 8.345}, "sites": [["La", "4c", 0.0037, 0.25, 0.0514], ["La", "4c", 0.1997, 0.25, 0.6245], ["La", "4c", 0.2944, 0.25, 0.152], ["La", "8d", 0.0641, 0.5396, 0.3145], ["Ir", "4c", 0.0123, 0.25, 0.4306], ["Sb", "8d", 0.1721, 0.0074, 0.9237]], "relaxed_in": "r²SCAN+rVV10", "starting_structure": "a calculated one from the Alexandria database"}, "ground_state": {"method": "r²SCAN+rVV10", "program": "dft", "energy_above_hull_meV_per_atom": 0, "magnetic_order": "none"}, "notes_on_the_results": {"notes": ["By Löwdin's projections in the DFT code, Ir's d orbitals hold 7.97 electrons, and dxy + dx²−y² − (dxz + dyz)/2 − dz² is −0.04, with z along the axis of Vzz. These counts move charge from anions to cations, so they compare only between sites with like neighbours, and to about 0.03 electron. A positive imbalance makes Vzz more positive, but uneven p orbitals, which aren't counted, often outweigh it.", "The gradient at Ir is less sure than the known error says.", "At La1, La2, La3, La4 and Sb, a coarser mesh of k-points may change the gradient by up to a quarter, or by 0.04 × 10²¹ V/m² where it is small.", "Where the asymmetry is near 1, Vzz's sign and axis say little."]}, "run_times": {"this_property": ["r²SCAN+rVV10 single point with electric field gradients (32 atoms, 96 k-points): 2.1 min on 4 vCPUs (Intel Xeon).", "r²SCAN+rVV10 single point with electric field gradients on a coarser k-mesh as a check (32 atoms, 72 k-points): 4.6 min on 4 vCPUs (Intel Xeon).", "r²SCAN+rVV10 single point (32 atoms, 96 k-points): 89 s on 16 vCPUs (Intel Xeon).", "Together these used 50 vCPU-minutes."]}}